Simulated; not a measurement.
{"formula": "HgNpVI6", "space_group": "P312", "property": "relaxed structure and formation energy", "method": {"name": "r²SCAN+U+rVV10 (U = 1 eV on V)", "program": "dft", "known_error": "On oxides and halides with a U in our tests, it missed measured formation enthalpies by 0.03 eV per atom and volumes by 2% on average."}, "notes": ["A learned potential took the relaxation's first steps, and DFT finished it. No distortion of lower symmetry was looked for, except any that an order of spins or orbitals brings, so the crystal may be unstable against one.", "The hull is built from a list of measured and predicted phases of these elements, in the same method. Most of those were relaxed by a learned potential and then loosely by DFT, which in a few left the potential's cell as it was.", "The energies of the metals with a U, and of O₂, F₂ and Cl₂, each have a shift that is fitted to measured formation enthalpies.", "Our list of phases has no other structure of this formula, so none was compared.", "A partly filled 5f shell has several states in r²SCAN, and a calculation can end in one that is up to 0.1 eV per atom above the lowest, with another gap and another ranking of the magnetic orders.", "The moments on neptunium are the spins alone, without the orbital moment, which opposes the spin and is usually as large or larger. The real moments on neptunium, and their order, may be quite different, or they may vanish.", "Neptunium has no stable isotope, so this crystal is radioactive.", "The calculation leaves out spin–orbit coupling, which may narrow its gap.", "r²SCAN+U+rVV10 can choose the wrong magnetic order, or give one to a crystal that really has none."], "structure": {"cell": {"a": 7.286, "c": 8.678}, "sites": [["Hg", "1a", 0, 0, 0], ["Np", "1d", "1/3", "2/3", 0.5], ["V", "1f", "2/3", "1/3", 0.5], ["I", "6l", 0.3535, 0.0153, 0.6967]], "relaxed_in": "r²SCAN+U+rVV10 (U = 1 eV on V)", "before_relaxation": {"source": "a calculated one from the Alexandria database", "space_group": "P312", "cell": {"a": 7.347, "c": 9.723}, "sites": [["Hg", "1a", 0, 0, 0], ["Np", "1d", "1/3", "2/3", 0.5], ["V", "1f", "2/3", "1/3", 0.5], ["I", "6l", 0.3599, 0.0237, 0.6731]]}}, "values": {"formation_energy_eV_per_atom": -0.809, "energy_above_hull_meV_per_atom": 135, "band_gap_eV": 0.65, "gap_is_direct": false, "least_direct_gap_eV": 0.83, "density_g_per_cm3": 5.2, "volume_Å3_per_atom": 44.33, "magnetic_order": "ferromagnetic", "kind_of_order_is_decided_in_this_method": true, "net_moment_μB_per_formula_unit": 6.0, "dimensions_of_bonding": 3, "is_polar": false, "nearest_neighbours_Å": {"V–I": 2.86, "Np–I": 3.0, "Hg–I": 3.64}, "neighbours": {"Hg": "6 I at 3.64 Å", "Np": "6 I at 3.00 Å [NpI₆ octahedron, angles 86 to 93°]", "V": "6 I at 2.86 Å [VI₆ octahedron]", "I": "1 V at 2.86 Å, 1 Np at 3.00 Å and 1 Hg at 3.64 Å"}, "lowest_mixture_of_other_formulas": [{"formula": "NpI3", "space_group": "P6_3/m", "share_of_atoms": 0.444, "formation_energy_eV_per_atom": -1.396, "structure_is_by_analogy": true}, {"formula": "VI2", "space_group": "P-3m1", "share_of_atoms": 0.333, "formation_energy_eV_per_atom": -0.774, "structure_is_from": "the Materials Project"}, {"formula": "HgI", "space_group": "I4/mmm", "share_of_atoms": 0.222, "formation_energy_eV_per_atom": -0.295, "structure_is_from": "the Materials Project"}], "energy_above_that_mixture_meV_per_atom": 135}, "notes_on_the_results": {"notes": ["Through its 6 I, Hg shares corners with 6 Np and 6 V. Through its 6 I, Np shares edges with 3 V, and corners with 6 Hg. Through its 6 I, V shares edges with 3 Np, and corners with 6 Hg.", "The crystal's strongest bonds, judged by their lengths, formed layers before its relaxation, and now form a three-dimensional network. A bond that joins them, Hg–I, has shortened from 4.08 to 3.64 Å.", "The formation energy is relative to solid Hg, α-Np, V's fitted energy and solid I₂.", "Occupations of the d shells' natural orbitals, out of 1 for each spin, with U = 1 eV on V: V, majority 0.97 × 2, 0.96, 0.21 × 2 and minority 0.14 × 2, 0.03 × 3.", "The band gap runs from the top of the valence bands at A in the minority spin to the bottom of the conduction bands at M in the other. The least direct gap within one spin lies at M. r²SCAN puts the filled 5f levels of neptunium too high and the empty ones too low, so the real gap may be much wider than r²SCAN's, as it was by 1.5 to 2 eV in our tests of three dioxides.", "Its bands and formation energy have no values with spin–orbit coupling, since the further runs for that didn't find the crystal's gap again, even without the coupling. In r²SCAN+U+rVV10 their gaps are 0.67 eV with it and 0.39 eV without it, on their own k-mesh."]}, "run_times": {"relaxation_and_ground_state": ["The learned potential PET-OMat, first guess at the structure, which DFT may not use (9 atoms): 11 s on 4 vCPUs (AMD EPYC).", "r²SCAN+U+rVV10 single point, 7 runs (9 atoms, spin-polarised): from 1.7 min (48 k-points, light settings) to 4.9 min (4×4×4 k-mesh, light settings) on 4 vCPUs (Intel Xeon), summing to 18 min.", "r²SCAN+U+rVV10 single point, 10 runs (spin-polarised): from 66 s (18 atoms, 32 k-points, light settings) to 4.1 min (18 atoms, 24 k-points, light settings) on 16 vCPUs (Intel Xeon), summing to 25 min.", "r²SCAN+U+rVV10 relaxation, 5 runs (spin-polarised): from 1.8 min (9 atoms, 4×4×4 k-mesh, 2 steps) to 14 min (18 atoms, 96 k-points, 4 steps) on 16 vCPUs (Intel Xeon), summing to 28 min.", "r²SCAN+U+rVV10 single point with band energies, 4 runs (9 atoms, spin-polarised): from 75 s (48 k-points, bands at 14 k-points) to 3.4 min (192 k-points, bands at 58 k-points) on 16 vCPUs (Intel Xeon), summing to 10 min.", "r²SCAN+U+rVV10+SOC single point with band energies, 2 runs (9 atoms, 48 k-points): 4.6 min (bands at 14 k-points) and 11 min (with a search for the band edges over many further k-points) on 16 vCPUs (Intel Xeon).", "Together these used 22 vCPU-hours."]}}